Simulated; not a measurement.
{"formula": "Ir5Sn6Bi", "space_group": "I4mm", "property": "plasma frequency and Fermi velocity", "method": {"name": "r²SCAN", "program": "The DFT code and BoltzTraP2 26.3.1", "known_error": "In our tests on 28 metals, its plasma frequencies missed the measured ones by 13% in the median and were mostly too high, most of all in the magnets Fe and FeSn, at 1.7 and 2.6 times the measured."}, "notes": ["BoltzTraP2 interpolated the bands from 574 irreducible k-points. The sums over the Fermi surface are at 300 K, without spin–orbit coupling. The plasma frequency is Drude's, unscreened. All electrons are taken to have one mean free path λ, which isn't calculated. Correlations that make electrons heavier are left out."], "values": {"plasma_frequency_eV": 1.61, "rms_fermi_velocity_1e5_m_per_s": 3.8, "resistivity_times_mean_free_path_1e-16_ohm_m2": 78.3, "lowest_plasma_frequency_eV": 1.47, "highest_plasma_frequency_eV": 1.68, "resistivity_times_mean_free_path_along_best_axis_1e-16_ohm_m2": 73.1, "resistivity_times_mean_free_path_along_worst_axis_1e-16_ohm_m2": 91.3}, "structure": {"cell": {"a": 8.615, "c": 6.569}, "sites": [["Ir", "2a", 0, 0, 0], ["Ir", "8d", 0.248, 0, 0.3143], ["Sn", "4b", 0, 0.5, 0.0739], ["Sn", "8c", 0.2154, 0.2154, 0.9893], ["Bi", "2a", 0, 0, 0.5916]], "relaxed_in": "r²SCAN", "starting_structure": "a calculated one, made by putting other elements into a structure from the Materials Project or the Crystallography Open Database and relaxing it with the learned potential PET-OMat"}, "ground_state": {"method": "r²SCAN", "program": "dft", "energy_above_hull_meV_per_atom": 32, "magnetic_order": "none"}, "notes_on_the_results": {"notes": ["The plasma frequency is 1.68 eV in the ab plane and 1.47 along c, with a root mean square of 1.61. On their own k-mesh, these sums have 0.14 states per eV and atom at the Fermi level.", "The resistivity times λ is 73.1 × 10⁻¹⁶ Ω m² in the ab plane and 91.3 along c, with a harmonic mean of 78.3."]}, "run_times": {"this_property": ["r²SCAN single point with band energies (12 atoms, 192 k-points, bands at 40 k-points): 28 s on 4 vCPUs (AMD EPYC).", "r²SCAN single point with band energies, 6 runs (12 atoms, 192 k-points): from 20 s (bands at 94 k-points) to 72 s (bands at 574 k-points) on 16 vCPUs (AMD EPYC), summing to 4.5 min.", "BoltzTraP2, band interpolation and Boltzmann transport, 4 runs (12 atoms): from 3 s (5 bands, 40 irreducible k-points) to 6 s (6 bands, 574 irreducible k-points) on 4 vCPUs (AMD EPYC), summing to 16 s.", "Together these used 75 vCPU-minutes."]}}